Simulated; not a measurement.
{"formula": "MnV2O6", "space_group": "C2/c", "property": "dielectric response", "method": {"name": "r²SCAN+U (U = 1.7 eV on Mn and 1 eV on V) finite displacements for the vibrations and the Born charges, by forces and Berry phases, and HSE06 perturbation theory for the electronic permittivity, at 0 K, in its magnetic order", "program": "dft", "known_error": "In our tests of this method on magnetic insulators in which HSE06 gave a value, most of them with a U, the electronic permittivity was typically 5% from the measured one (12 crystals, whose mean errors reached 10%), and the static one typically 7% (15, many measured at room temperature, whose mean errors reached 21%)."}, "notes": ["Perturbation theory here doesn't take r²SCAN with spin, so the electronic permittivity is HSE06's, on the same structure.", "The indices and the reflectance, at normal incidence, hold well below the gap and above the vibrations, and the polarisability is by Clausius and Mossotti's relation. A single permittivity is a mean over directions, and the single index and the reflectance follow from the mean electronic permittivity. The principal indices are listed lowest first, and the birefringence is their spread.", "Tensors have x along a and y in the plane of a and b, and a Born tensor is that of the atom at its site's listed position, with a row for each direction of the field. An element's sites are numbered in the structure's order.", "The listed frequencies are harmonic, at Γ and transverse, with each degenerate set given once. Stability away from Γ wasn't calculated.", "The remaining notes are on the crystal's structure and ground state.", "In our tests on oxides of divalent Mn or Ni, the gap in r²SCAN with a U was mostly too narrow, by up to 1.8 eV.", "r²SCAN+U can choose the wrong magnetic order, or give one to a crystal that really has none."], "caution": "Some of these results are doubtful; see the notes after them.", "structure": {"cell": {"a": 10.136, "b": 9.138, "c": 5.835, "beta": 110.81}, "sites": [["Mn", "4e", 0, 0.0896, 0.25], ["V", "8f", 0.2016, 0.4116, 0.244], ["O", "8f", 0.1206, 0.0765, 0.641], ["O", "8f", 0.1393, 0.4952, 0.9514], ["O", "8f", 0.1487, 0.24, 0.2211]], "relaxed_in": "r²SCAN+U (U = 1.7 eV on Mn and 1 eV on V)", "starting_structure": "a calculated one from the Materials Project"}, "values": {"static_permittivity": 8.71, "electronic_permittivity": 4.11, "ionic_permittivity": 4.59, "refractive_index": 2.03, "principal_refractive_indices": [2.009, 2.02, 2.054], "birefringence": 0.045, "reflectance_below_the_gap": 0.115, "electronic_polarisability_Å3_per_formula_unit": 15.4, "static_permittivity_tensor": [[7.74, 0, -0.51], [0, 7.92, 0], [-0.51, 0, 10.5]], "electronic_permittivity_tensor": [[4.09, 0, 0.03], [0, 4.04, 0], [0.03, 0, 4.21]], "born_charges_e": [{"site": "Mn", "mean": 2.73, "tensor": [[3.13, 0, 0.33], [0, 2.78, 0], [0.22, 0, 2.28]]}, {"site": "V", "mean": 4.29, "tensor": [[3.52, 0.72, -0.62], [0.02, 3.95, -0.08], [-0.78, 0.28, 5.39]]}, {"site": "O1", "mean": -1.65, "tensor": [[-2.54, -0.34, -0.72], [-0.42, -0.99, 0.2], [-0.51, 0.03, -1.41]]}, {"site": "O2", "mean": -2.34, "tensor": [[-1.26, -0.77, 1.2], [-0.6, -1.45, 1.58], [1.26, 2.18, -4.32]]}, {"site": "O3", "mean": -1.66, "tensor": [[-1.29, -1.42, -0.03], [-0.82, -2.89, -0.05], [-0.08, -0.47, -0.8]]}], "infrared_active_frequencies_cm-1": [82, 106, 153, 163, 181, 209, 213, 239, 268, 273, 294, 329, 334, 346, 362, 388, 490, 589, 666, 780, 822, 891, 929, 949], "permittivity_that_each_adds": [0.14, 0.39, 0.25, 0.25, 0.03, 0.07, 0.13, 0.01, 0.3, 0.41, 0.02, 0.33, 0.01, 0.0, 0.01, 0.1, 0.04, 0.0, 1.38, 0.08, 0.29, 0.23, 0.07, 0.04], "other_optical_frequencies_cm-1": [70, 85, 111, 123, 131, 144, 168, 198, 226, 243, 260, 266, 283, 286, 305, 360, 361, 372, 374, 533, 592, 673, 808, 860, 899, 927, 931], "highest_polar_longitudinal_frequency_cm-1": 1014}, "ground_state": {"method": "r²SCAN+U", "program": "dft", "energy_above_hull_meV_per_atom": 0, "magnetic_order": "ferromagnetic"}, "notes_on_the_results": {"notes": ["Those differ slightly, which adds to the error of any difference between the runs, and can by itself fail a check.", "Of the 4.59 that the ions add to the mean permittivity, 1.38 comes from the vibration at 666 cm⁻¹ (kinetic energy 80% O and 20% V), 0.41 from that at 273 cm⁻¹ (42% Mn, 35% O and 23% V) and 0.39 from that at 106 cm⁻¹ (51% O, 28% Mn and 21% V). The lowest vibration that adds 0.1 or more is at 82 cm⁻¹ (83% O and 10% Mn), and adds 0.14. The polar vibrations' mean frequency, weighted by what each adds and taken over inverse squares, is 216 cm⁻¹.", "The lowest optical vibration's kinetic energy is 54% O and 45% V, and the highest one's 75% O and 25% V.", "The structure's symmetry forbids piezoelectricity.", "For comparison, the crystal was relaxed again and calculated wholly in PBEsol, with a U of 3.9 eV on Mn and 2.4 eV on V. Its volume there is 1.2% larger. Its gap on the k-mesh is then 1.94 eV. That gives a mean electronic permittivity of 4.54 and a static one of 9.46, with the lowest vibration at 59 cm⁻¹. That relaxation, and any run in PBEsol with phonons or Berry phases, count in this record's times, but not in its values."]}, "run_times": {"this_property": ["r²SCAN+U finite-difference Γ-point phonons with their ground state (18 atoms, 60 k-points, spin-polarised): 6.8 min on 16 vCPUs (Intel Xeon).", "r²SCAN+U single point with Berry-phase polarisation, 19 runs (18 atoms, 5×5×5 k-mesh, spin-polarised): 15 to 70 s each on 16 vCPUs, summing to 14 min.", "r²SCAN+U single point with Berry-phase polarisation, 9 runs (18 atoms, 5×5×5 k-mesh, spin-polarised): 80 s to 3.0 min each on 16 vCPUs, summing to 20 min.", "HSE06 single point (18 atoms, 18 k-points, spin-polarised): 34 s on 16 vCPUs (Intel Xeon).", "HSE06 DFPT permittivity and Born charges with their ground state (18 atoms, 18 k-points, further k-points of its own for the field's response, spin-polarised): 2.9 min on 32 vCPUs (AMD EPYC).", "PBEsol+U single point (18 atoms, 36 k-points, spin-polarised): 20 s on 4 vCPUs (AMD EPYC).", "PBEsol+U single point (18 atoms, 144 k-points, spin-polarised): 13 s on 16 vCPUs (AMD EPYC).", "PBEsol+U relaxation (18 atoms, 36 k-points, spin-polarised, 6 steps): 11 s on 16 vCPUs (AMD EPYC).", "PBEsol+U single point with band energies, 3 runs (18 atoms, 144 k-points, spin-polarised): from 17 s (bands at 51 k-points) to 21 s (bands at 89 k-points) on 16 vCPUs (AMD EPYC), summing to 57 s.", "PBEsol+U DFPT Γ-point phonons, permittivity and Born charges with their ground state (18 atoms, 60 k-points, further k-points of its own for the field's response, spin-polarised): 2.5 min on 16 vCPUs (Intel Xeon).", "Together these used 14 vCPU-hours."]}}